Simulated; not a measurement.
{"formula": "KTaBr6", "space_group": "F-43m", "property": "spin–orbit splittings at the band edges", "method": {"name": "r²SCAN with spin–orbit coupling", "program": "dft", "known_error": "In our tests on 11 semiconductors with no atom heavier than tellurium, r²SCAN's split-off energies were typically 5% under the measured ones (in Carrier and Wei, arXiv:cond-mat/0403409), while its gaps are usually too narrow, and its spin splittings have had only one test against measurement (Sakano et al., arXiv:1205.3005)."}, "notes": ["The bands, and so the gap, were made self-consistent with spin–orbit coupling, with no atom moved.", "The remaining notes are on the crystal's structure and ground state.", "The gap of a halide in r²SCAN+rVV10 is typically 25 to 35% too narrow, by our tests.", "With spin–orbit coupling a gap in r²SCAN+rVV10 is usually too narrow, so it needn't be nearer the real one than the gap without."], "caution": "The crystal's structure or ground state is in some doubt; see the notes after the results.", "values": {"r²SCAN_gap_without_the_coupling_eV": 2.03, "r²SCAN_gap_with_the_coupling_eV": 1.86, "valence_top_at": "Γ", "conduction_bottom_at": "Γ", "valence_spin_splitting_meV": 0, "conduction_spin_splitting_meV": 0}, "structure": {"cell": {"a": 10.346}, "sites": [["K", "4a", 0, 0, 0], ["Ta", "4c", 0.25, 0.25, 0.25], ["Br", "24g", 0.0068, 0.25, 0.25]], "relaxed_in": "r²SCAN+rVV10", "starting_structure": "a calculated one, made by putting other elements into a structure from the Materials Project or the Crystallography Open Database and relaxing it with the learned potential PET-OMat"}, "ground_state": {"method": "r²SCAN+rVV10", "program": "dft", "energy_above_hull_meV_per_atom": 26, "magnetic_order": "none"}, "notes_on_the_results": {"notes": ["Without the coupling, the valence edge at Γ has three levels within 1.0 meV. With it, the second pair of levels there lies under 1 meV lower than the first, and the third 272 meV lower. The closest fit to one threefold level has a split-off energy of 272 meV. That doesn't count as a value, since without the coupling another level lies 452 meV lower, and the coupling here may be strong enough to mingle the two.", "Without the coupling, the conduction edge isn't a threefold level that lies clear of the other bands, so it gets no split-off energy.", "Spins at the valence edge: the band's two branches lie within 1 meV of each other. At Γ the level is fourfold, or nearly, so no one linear coefficient describes it.", "Spins at the conduction edge: the band's two branches lie within 1 meV of each other. At Γ the level is fourfold, or nearly, so no one linear coefficient describes it.", "The remaining notes are on the crystal's structure and ground state.", "The crystal's relaxation began in space group R3m with 8 atoms in the primitive cell, and ended within 0.03 Å of the higher symmetry of space group F-43m.", "The crystal lies 26 meV per atom above another structure of this formula, one built by analogy with a form of KTaCl₆, in space group C2/c."]}, "run_times": {"this_property": ["r²SCAN single point, 2 runs (8 atoms): 6 s (50 k-points) and 7 s (5×5×5 k-mesh) on 4 vCPUs (AMD EPYC).", "r²SCAN single point with band energies, 2 runs (8 atoms, 50 k-points): 9 s (bands at 19 k-points) and 10 s (bands at 33 k-points) on 4 vCPUs (AMD EPYC).", "r²SCAN+SOC single point with band energies (8 atoms, 50 k-points, with a search for the band edges over many further k-points): 21 s on 16 vCPUs (AMD EPYC).", "Together these used 7.7 vCPU-minutes."]}}